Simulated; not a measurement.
{"formula": "FeSbAs", "space_group": "P2_1/c", "property": "orbital make-up of the electronic states", "method": {"name": "r²SCAN, with Löwdin's projections of the states", "program": "our DFT code", "known_error": "In our tests on 61 crystals, our DFT code and VASP agreed within 0.05 eV on a centre and 1 point on a share nine times in ten, but another choice of orbitals often changes a share by 10 to 60% of itself, and typically moves a centre by 0.1 eV, or by 0.3 for an early metal's d and 0.7 for a metal's p."}, "notes": ["Our DFT code projects the states on free atoms' orbitals, made orthogonal by Löwdin's method, and our own script averages over energy, so counts and shares are approximate.", "A shell's centre is the mean energy of the middle 80% of its filled states, over all its element's atoms, and its marks are the means around their 10% and 90% points. Its count includes its share of the bonds, so a formally empty shell has one too.", "Energies are from the Fermi level, and states are counted down to −12 eV, or −17 for Sb 5s, Sb 5p, As 4s and As 4p. A shell may have gaps between its marks, so its centre is a mean and needn't be a level. Weight in a distant band can pull a mark far out, and the centre too.", "Densities of states are of both spins, and are converged to about 5%, except beside narrow peaks and in dips. Those at the Fermi level are averaged over about 0.1 eV, so beside a steep edge they take in its tail.", "The rest of the states lies in shells that aren't named, such as most elements' outer s, or in no orbital, as between the atoms. Most metals' empty p shells aren't projected on, so their neighbours' counts and shares take in part of that weight.", "These states are calculated without spin–orbit coupling, which would split Sb 5p.", "The remaining notes are on the crystal's structure and ground state.", "r²SCAN puts the magnetic metals Cr, Fe and Co too low in energy beside many of their compounds, so one that has been made can seem unstable, most of all where that element is among its competing phases.", "r²SCAN can give a metal moments that are too large, or that the real one lacks, and can choose the wrong order."], "caution": "The crystal's structure or ground state is in some doubt; see the notes after the results.", "values": {"filled_shells": {"Fe 3d": {"electrons_per_atom": 6.9, "centre_eV": -2.05, "lower_mark_eV": -4.0, "upper_mark_eV": -0.5}, "Sb 5s": {"electrons_per_atom": 1.7, "centre_eV": -9.25, "lower_mark_eV": -12.0, "upper_mark_eV": -4.7}, "Sb 5p": {"electrons_per_atom": 3.2, "centre_eV": -3.24, "lower_mark_eV": -7.7, "upper_mark_eV": -0.9}, "As 4s": {"electrons_per_atom": 1.7, "centre_eV": -11.08, "lower_mark_eV": -12.8, "upper_mark_eV": -6.3}, "As 4p": {"electrons_per_atom": 3.6, "centre_eV": -3.41, "lower_mark_eV": -6.8, "upper_mark_eV": -1.1}}, "states_at_the_fermi_level_per_eV_per_atom": 0.16, "mean_states_per_eV_per_atom_in_ranges_from_the_fermi_level": {"−1.5 to 0 eV": 0.84, "−0.3 to 0 eV": 0.49, "0 to 0.3 eV": 0.15, "0 to 1.5 eV": 0.45}, "shares_at_the_fermi_level_percent": {"Fe 3d": 66, "Sb 5p": 16, "As 4p": 12, "As 4s": 1, "Sb 5s": 1, "the rest": 4}, "states_at_the_fermi_level_per_eV_per_atom_of_its_element": {"Fe 3d": 0.31, "Sb 5s": 0.005, "Sb 5p": 0.074, "As 4s": 0.006, "As 4p": 0.057}}, "structure": {"cell": {"a": 6.51, "b": 6.256, "c": 6.327, "beta": 120.96}, "sites": [["Fe", "4e", 0.2254, 0.011, 0.496], ["Sb", "4e", 0.3415, 0.6339, 0.689], ["As", "4e", 0.1507, 0.1412, 0.8059]], "relaxed_in": "r²SCAN", "starting_structure": "a calculated one from the Alexandria database"}, "ground_state": {"method": "r²SCAN", "program": "our DFT code", "energy_above_hull_meV_per_atom": 47, "magnetic_order": "antiferromagnetic"}, "notes_on_the_results": {"notes": ["Within 1.5 eV of the Fermi level the density of states, per eV and atom and averaged over about 0.1 eV, is highest (1.20) at the lower end of that range. Within 1.5 eV of the Fermi level it is lowest (0.11) at +0.10 eV.", "The remaining notes are on the crystal's structure and ground state.", "In its magnetic order, a distortion strains the crystal by up to 0.2% and shifts atoms by up to 0.04 Å, which is averaged out in the structure that is given."]}, "run_times": {"this_property": ["Our DFT code, r²SCAN single point with density of states (24 atoms, 175 k-points, 768-point k-mesh for the density of states, spin-polarised): 4.0 min on 16 vCPUs (AMD EPYC)."]}}